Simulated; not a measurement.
{"formula": "C6H8N2O4", "space_group": "P2_1/c", "property": "effective masses", "method": {"name": "r²SCAN+rVV10 without spin–orbit coupling or phonons, as the bare bands' conductivity masses, averaged over each edge's carriers at 300 K", "program": "The DFT code and BoltzTraP2 26.3.1"}, "notes": ["A carrier's mass is the harmonic mean over directions.", "The distance to the next band is the least at one k-point, among the states within 0.1 eV of the edge.", "Coordinates of k are in the reciprocal axes of the conventional cell.", "The remaining notes are on the crystal's structure and ground state.", "In a crystal of molecules, the gap in r²SCAN+rVV10 was typically 35 to 45% narrower than by G₀W₀ in our tests."], "values": {"electron_mass_mₑ": 7.2, "electron_masses_by_direction_mₑ": {"at 2° from a": 3.5, "along b": 10, "at 2° from the normal to the ab plane": 29}, "electron_density_of_states_mass_mₑ": 11, "effective_density_of_conduction_states_at_300_K_per_cm3": 8.7e+20, "conduction_bottom_at": "zone-boundary point k = (0.5, 0.5, −0.5)", "distance_to_the_next_conduction_band_eV": 0.0, "hole_mass_mₑ": 5.2, "hole_masses_by_direction_mₑ": {"at 21° from a": 3.7, "at 11° from [101]": 4.0, "along b": 19}, "hole_density_of_states_mass_mₑ": 5.4, "effective_density_of_valence_states_at_300_K_per_cm3": 3.2e+20, "valence_top_at": "zone-boundary point k = (0.5, 0, 0)", "distance_to_the_next_valence_band_eV": 0.0}, "structure": {"cell": {"a": 5.256, "b": 5.929, "c": 12.321, "beta": 104.42}, "sites": [["C", "4e", 0.022, 0.018, 0.0588], ["C", "4e", 0.2049, 0.1624, 0.1166], ["C", "4e", 0.3896, 0.1932, 0.5759], ["H", "4e", 0.0933, 0.0748, 0.8946], ["H", "4e", 0.3582, 0.0163, 0.5939], ["H", "4e", 0.3643, 0.2137, 0.4861], ["H", "4e", 0.4078, 0.7333, 0.8805], ["O", "4e", 0.0736, 0.0762, 0.2795], ["O", "4e", 0.4079, 0.2041, 0.7918], ["N", "4e", 0.2288, 0.1775, 0.2372]], "relaxed_in": "r²SCAN+rVV10", "starting_structure": "a measured one from the Crystallography Open Database"}, "ground_state": {"method": "r²SCAN+rVV10", "program": "dft", "energy_above_hull_meV_per_atom": 540, "magnetic_order": "none"}, "notes_on_the_results": {"notes": ["Two bands meet at the conduction bottom, to within 5 meV.", "The remaining notes are on the crystal's structure and ground state.", "Its volume ends 8% smaller than in the measured structure from which it began. The calculation leaves out thermal and zero-point expansion.", "Another structure of this formula, a measured one (COD 7103920) in space group P2_1/c too, made of separate CH₂O₂ and C₄H₄N₂ groups, lies 298 meV per atom below the crystal."], "on_the_method": {"known_error": "We have no test on crystals of molecules or on bands as narrow as its electrons' and holes', whose masses depend strongly on the functional, and whose real carriers often hop as small polarons."}}, "run_times": {"this_property": ["r²SCAN+rVV10 single point with band energies, 6 runs (40 atoms, 30 k-points): from 6 s (bands at 1 k-point) to 29 s (bands at 320 k-points) on 16 vCPUs, summing to 2.1 min.", "BoltzTraP2, band interpolation and Boltzmann transport (40 atoms, 4 bands, 495 irreducible k-points): 4 s on 4 vCPUs (AMD EPYC).", "Together these used 34 vCPU-minutes."]}}